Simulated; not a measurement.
{"formula": "V4Sn2CN", "space_group": "P-3m1", "property": "Bader charges", "method": {"name": "r²SCAN, with Bader's analysis of the density", "program": "our DFT code", "known_error": "In our tests on over 100 crystals, our DFT code's and VASP's mean charges of an element differed by 0.01 e in the median, and by about 0.3 e at most, in perchlorates, where our DFT code's match a calculation with all the electrons."}, "notes": ["A Bader charge is not an oxidation state: in a salt it's usually smaller, and in an alloy it also counts how the atoms share the space.", "Our own script averages the atoms' charges, and gives any maximum of the density on a bond between two like atoms of a non-metal or metalloid to those atoms.", "Electrons between the atoms, as in an electride, count as an atom's unless the density has a maximum there.", "The values leave out spin–orbit coupling.", "The remaining notes are on the crystal's structure and ground state.", "r²SCAN can give a metal moments that are too large, or that the real one lacks, and can choose the wrong order."], "structure": {"cell": {"a": 3.12, "c": 12.949}, "sites": [["V", "2d", "1/3", "2/3", 0.0766], ["V", "2d", "1/3", "2/3", 0.4261], ["Sn", "2d", "1/3", "2/3", 0.7503], ["C", "1a", 0, 0, 0], ["N", "1b", 0, 0, 0.5]], "relaxed_in": "r²SCAN", "starting_structure": "a calculated one from the Open Quantum Materials Database"}, "values": {"mean_charges_e": {"V": 1.22, "Sn": -0.62, "C": -1.85, "N": -1.78}, "mean_basin_volumes_Å3": {"V": 9.9, "Sn": 23.6, "C": 11.8, "N": 10.7}}, "ground_state": {"method": "r²SCAN", "program": "our DFT code", "energy_above_hull_meV_per_atom": 85, "magnetic_order": "antiferromagnetic"}, "run_times": {"this_property": ["Our DFT code, r²SCAN single point with Bader charges (8 atoms, 972 k-points, spin-polarised): 35 s on 16 vCPUs (AMD EPYC)."]}}